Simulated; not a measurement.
{"formula": "La2O2S", "space_group": "P-3m1", "property": "relaxed structure and ground state", "method": {"name": "AM05", "program": "VASP 6.6.1", "in_general": "The crystal is relaxed with density functional theory in VASP, a plane-wave PAW code, using AM05, a GGA functional, with spin. DFT starts from a learned potential's guess (PET-MAD or PET-OMat) where that lies near the starting structure, and from the starting structure too where the guess goes far. A few collinear magnetic orders are tried wherever a moment survives, and the relaxation keeps the starting symmetry unless such an order lowers it. All this is at 0 K, for perfectly ordered crystals, without zero-point energy, spin–orbit coupling, a Hubbard U or long-range dispersion forces. VASP gives the energies, forces and stresses, and our own optimiser moves the atoms and the cell, with the stress corrected for the finite cutoff."}, "structure": {"cell": {"a": 4.022, "c": 6.884}, "sites": [["La", "2d", "1/3", "2/3", 0.2802], ["O", "2d", "1/3", "2/3", 0.6281], ["S", "1a", 0, 0, 0]], "relaxed_in": "AM05", "starting_structure": "a measured one from the Crystallography Open Database", "before_relaxation": {"space_group": "P-3m1", "cell": {"a": 4.049, "c": 6.939}, "sites": [["La", "2d", "1/3", "2/3", 0.2793], ["O", "2d", "1/3", "2/3", 0.6287], ["S", "1a", 0, 0, 0]]}}, "values": {"volume_Å3_per_atom": 19.29, "density_g_per_cm3": 5.89, "band_gap_eV": 3.04, "least_direct_gap_eV": 3.22, "magnetic_order": "none"}, "measured": ["Measured at an unlisted temperature: a = 4.049 Å and c = 6.939 Å (Morosin, Acta Crystallographica B 29, 2647, 1973; COD 2106402). The relaxed volume is 2.1% smaller. In the measured cell, the relaxed fractional coordinates put every atom within 0.01 Å of its measured place."], "notes_on_the_results": {"notes": ["Relaxed La₂O₂S: space group P-3m1, 5 atoms in the primitive cell, 19.29 Å³ per atom, 5.89 g/cm³", "Neighbours: La has 4 O (1 at 2.39 and 3 at 2.41 Å) and 3 S at 3.02 Å. O has 4 La (1 at 2.39 and 3 at 2.41 Å). S has 6 La at 3.02 Å. The shortest La–La distance is 3.81 Å.", "Elemental O couldn't be calculated in AM05, so there is no formation energy.", "Elemental S couldn't be calculated in AM05, so there is no formation energy.", "Magnetism: no moments survive from a start with parallel spins.", "Band gap (AM05): 3.04 eV, indirect, from A to K. The least direct gap is 3.22 eV, at Γ."]}, "run_times": {"this_calculation": ["VASP, AM05 single point, 2 runs (5 atoms): 31 s (75 k-points, spin-polarised, light settings) and 31 s (243 k-points) on 16 vCPUs (AMD EPYC).", "The learned potential PET-OMat, finite-difference Hessian to precondition DFT's relaxation (5 atoms): 10 s on 4 vCPUs (AMD EPYC).", "VASP, AM05 relaxation (5 atoms, 75 k-points, 3 steps): 45 s on 16 vCPUs (AMD EPYC).", "VASP, AM05 single point with band energies (5 atoms, 144 k-points, bands at 111 k-points): 58 s on 16 vCPUs (Intel Xeon).", "Together these used 45 vCPU-minutes."]}}